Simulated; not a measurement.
{"material": "amorphous SiO₂/largely crystalline HfO₂ with an oxide layer of 75% Sn and 25% Tc", "family": "dipole layers between amorphous silica and largely crystalline hafnia", "design": {"dopant": "Tc", "codopant": "Sn", "share": 75}, "added_cations_1e14_per_cm2": {"Sn": 5.44, "Tc": 1.81}, "method": "Learned potentials made this structure. NEP89 quenched the two films, and PET-MAD relaxed them, and then, with every mass set to 25 u, melted the middle of the stack at 5000 K, held it at 3200 K for 4.5 ps, cooled it to 1400 K in 9 ps and then to 100 K, and relaxed it. r²SCAN at 500 eV (PAW, Γ point, dipole correction) then relaxed it for up to 12 steps, towards 0.12 eV/Å. Atoms tagged 0 stayed where the potentials put them, and those tagged 2 moved as one body. The undoped stacks' and crystalline oxides' values were calculated beforehand in the DFT code, with the same PAW files. A threshold shift is the vacuum step of a blank, which is the same stack with a layer of HfO₂, less this stack's. In trials with Tc alone, no chain of bonds joined the silica to the hafnia in 8 of 11 cells. The shift of such a cell is that of two separate faces with the oxide between them, and not of a bonded gate stack.", "check_against_measurements": "This method missed its check: for six elements, differences between mean shifts were 0.32 V off, where 0.25 was allowed and predicting no change gives 0.44. That supports a large change's direction, and not its size. The other quantities are unchecked. No measured shift was compared for Sn. No measured shift was compared for Tc.", "limits": "There is no silicon channel, gate metal or fixed charge, and the layer was put at the interface by hand. The potentials have no explicit long-range electrostatics. PET-MAD's energies favour large dipoles more than r²SCAN's do, so it probably exaggerates differences between layers. The slab's free faces can set its gap. The melt's height is fixed by an assumed volume for each oxide, which the added thickness mostly repeats.", "note": "This is one small glass. Its step scatters from glass to glass by 0.6 to 1.2 V, depending on the layer, so only the mean of many is a prediction. A state's shares are as the DFT code divides it among the atoms, and another division would give other shares.", "zero_of_the_shifts": "The blank only adds HfO₂ to HfO₂, which should shift nothing, yet its vacuum step lies 0.26 ± 0.05 V from that of the stack with no layer, for an unknown cause. So the zero of these shifts is unsure by about that much, and those from the blank were mostly more negative than the measured ones.", "threshold_shift_of_all_cells_V": {"mean": 0.016, "standard_error": 0.079, "cells": 110, "mean_from_the_stack_with_no_layer": 0.303}, "r2SCAN": {"vacuum_step_hafnia_less_silica_eV": -2.306, "slab_gap_eV": 1.186, "highest_filled_state_shares": {"O": 0.93, "Si": 0.0, "Hf": 0.05, "Tc": 0.02, "Sn": 0.0}, "lowest_empty_state_shares": {"O": 0.49, "Si": 0.0, "Hf": 0.03, "Tc": 0.47, "Sn": 0.01}, "threshold_shift_V": 1.308, "largest_force_left_eV_per_angstrom": 0.082, "dopants": {"Sn": {"effective_coordination_number": 4.66, "oxygen_bond_angstrom": 1.993, "share_of_its_oxygens_on_Si": 0.19, "share_of_its_oxygens_on_Hf": 0.52}, "Tc": {"effective_coordination_number": 4.57, "oxygen_bond_angstrom": 1.781, "share_of_its_oxygens_on_Si": 0.0, "share_of_its_oxygens_on_Hf": 0.8}}, "Si_O_Si_bridges": 46, "oxygens_on_one_Si": 4, "O_O_bonds": 0}, "structure_from_the_learned_potentials": {"cell_angstrom": [10.5, 10.5, 30.0], "elements": "O O Si Si Si Si O Si O O O Si O O O O O O O O Si Si Si Si O O O O O O O Si O O O O O O Si O Si O O O Si Si Si Si O O Si Si Si O O O Si O O O O O O Si Si Si O O O O O O Hf O O O Hf O Hf O O Hf Hf O Hf O O O O Hf O Hf Hf O O O O O O O O O O O O O O O O Hf O O Hf Hf O Hf O O O O Hf Hf Hf O Hf Hf Hf Hf O O O O O O Hf O O O O Hf Hf O O Hf Tc O O O O Sn O O O O O Sn O O Tc O O O O O Sn Sn O O Sn O Sn", "tags": "010000111110011101010010010000100010011011011011111011111011000100110000112111222221222122211122112221212111111212222112121212211211222112112121111111111111111111111111111", "positions_angstrom": [[1.488, 1.186, 6.867], [3.903, 1.334, 10.088], [5.208, 3.607, 6.211], [2.001, 6.512, 8.432], [0.108, 1.765, 7.562], [2.524, 10.424, 6.641], [0.202, 4.162, 10.844], [8.378, 1.202, 11.799], [4.119, 1.981, 12.752], [2.614, 10.481, 11.942], [7.136, 2.254, 12.054], [10.142, 4.735, 7.862], [2.964, 9.984, 8.16], [0.644, 7.102, 12.005], [4.65, 9.288, 9.828], [10.128, 6.428, 18.41], [0.076, 7.246, 5.068], [9.546, 8.905, 10.61], [6.92, 10.474, 6.08], [5.076, 9.512, 12.336], [5.449, 0.636, 6.414], [6.545, 5.991, 6.353], [4.582, 5.598, 11.414], [3.738, 6.014, 6.076], [5.057, 3.62, 7.828], [6.561, 3.763, 9.876], [7.717, 6.801, 5.597], [5.443, 2.107, 5.734], [2.614, 6.814, 5.244], [1.752, 9.341, 5.71], [2.233, 7.112, 9.921], [5.653, 4.68, 8.891], [9.348, 0.839, 7.052], [1.266, 7.563, 7.436], [7.035, 8.637, 10.622], [9.539, 5.99, 7.041], [3.376, 6.123, 7.661], [5.478, 5.259, 18.941], [9.288, 4.863, 10.491], [9.103, 8.836, 6.183], [3.498, 9.448, 12.833], [0.316, 1.882, 9.192], [10.342, 3.314, 7.081], [9.812, 1.922, 11.646], [6.82, 3.732, 11.475], [9.23, 7.217, 5.997], [3.166, 1.451, 11.549], [5.495, 8.62, 11.03], [4.494, 5.23, 9.842], [9.024, 4.347, 8.976], [0.44, 2.56, 10.693], [4.172, 0.146, 9.039], [2.168, 6.94, 11.554], [8.214, 4.537, 11.652], [9.342, 6.448, 10.325], [8.568, 0.103, 12.95], [9.664, 7.521, 11.491], [7.96, 9.428, 8.277], [1.913, 2.407, 11.298], [8.053, 0.544, 10.345], [6.523, 4.466, 5.785], [3.907, 4.44, 5.648], [3.986, 0.092, 5.894], [8.186, 9.5, 9.9], [1.427, 7.761, 5.819], [8.323, 10.082, 6.85], [5.576, 4.542, 12.172], [3.039, 5.602, 11.926], [5.176, 6.732, 5.886], [1.083, 5.178, 8.472], [6.45, 5.825, 8.004], [5.37, 0.556, 8.033], [7.392, 4.622, 20.277], [9.885, 3.005, 16.921], [7.472, 4.246, 23.11], [8.773, 3.005, 20.757], [6.558, 6.335, 17.746], [1.323, 8.034, 19.72], [7.473, 8.027, 24.489], [0.478, 6.78, 22.908], [3.973, 4.252, 23.12], [5.723, 5.362, 23.393], [3.971, 8.03, 24.495], [9.575, 8.24, 20.992], [5.723, 0.118, 23.402], [0.473, 4.251, 23.119], [9.222, 1.481, 24.882], [0.618, 4.186, 19.608], [2.222, 1.486, 24.889], [3.972, 2.782, 24.513], [5.723, 1.483, 24.879], [0.308, 6.528, 20.557], [7.503, 1.36, 20.726], [4.032, 7.7, 19.73], [2.223, 9.178, 24.926], [2.222, 3.93, 24.932], [0.508, 1.184, 19.446], [7.722, 8.377, 17.532], [9.219, 3.926, 24.931], [0.475, 9.505, 23.109], [3.965, 1.532, 22.926], [9.085, 5.554, 21.246], [2.221, 6.735, 24.873], [8.716, 7.335, 12.771], [7.471, 1.528, 22.924], [8.24, 1.189, 18.78], [9.39, 0.473, 21.322], [5.824, 5.486, 21.385], [7.945, 4.601, 18.375], [0.248, 2.36, 21.02], [6.558, 0.981, 14.752], [3.961, 6.781, 22.909], [9.436, 4.914, 17.103], [0.474, 8.028, 24.494], [5.725, 9.174, 24.921], [2.223, 0.124, 23.407], [7.473, 9.501, 23.103], [3.937, 1.112, 19.418], [8.476, 0.296, 16.564], [3.971, 9.505, 23.109], [4.064, 5.869, 20.466], [0.472, 2.781, 24.514], [4.127, 2.34, 20.907], [9.224, 6.731, 24.861], [4.122, 9.628, 20.466], [9.223, 5.362, 23.393], [2.222, 5.368, 23.398], [7.471, 7.941, 21.122], [3.516, 3.946, 19.728], [5.726, 3.928, 24.932], [1.332, 0.55, 16.774], [1.831, 7.946, 16.559], [5.721, 6.734, 24.86], [0.474, 1.533, 22.927], [7.472, 2.779, 24.51], [2.119, 5.724, 21.273], [2.167, 2.586, 21.328], [9.221, 9.171, 24.919], [5.009, 7.236, 16.97], [0.363, 9.659, 20.268], [9.224, 0.118, 23.402], [7.36, 6.84, 19.564], [7.471, 6.774, 22.905], [10.16, 1.174, 17.558], [7.51, 10.054, 18.026], [5.208, 7.083, 11.424], [2.902, 8.021, 12.5], [10.023, 9.539, 18.331], [6.935, 8.324, 14.727], [4.679, 1.087, 14.432], [9.498, 8.791, 15.364], [1.408, 4.788, 16.994], [10.085, 6.32, 15.71], [7.395, 9.712, 19.837], [5.953, 10.424, 17.55], [3.146, 0.812, 17.506], [3.517, 9.574, 18.349], [2.272, 10.126, 21.222], [2.002, 4.244, 18.505], [3.569, 9.942, 14.367], [2.268, 2.632, 18.003], [4.119, 1.8, 16.157], [5.654, 8.572, 21.38], [7.698, 5.705, 16.087], [3.304, 7.689, 17.773], [10.451, 7.99, 17.028], [5.537, 0.575, 21.275], [2.798, 5.89, 18.648], [8.483, 7.075, 14.707], [6.174, 2.943, 20.562], [7.887, 10.041, 14.687]]}, "structure_after_r2SCAN": {"cell_angstrom": [10.5, 10.5, 30.0], "elements": "O O Si Si Si Si O Si O O O Si O O O O O O O O Si Si Si Si O O O O O O O Si O O O O O O Si O Si O O O Si Si Si Si O O Si Si Si O O O Si O O O O O O Si Si Si O O O O O O Hf O O O Hf O Hf O O Hf Hf O Hf O O O O Hf O Hf Hf O O O O O O O O O O O O O O O O Hf O O Hf Hf O Hf O O O O Hf Hf Hf O Hf Hf Hf Hf O O O O O O Hf O O O O Hf Hf O O Hf Tc O O O O Sn O O O O O Sn O O Tc O O O O O Sn Sn O O Sn O Sn", "tags": "010000111110011101010010010000100010011011011011111011111011000100110000112111222221222122211122112221212111111212222112121212211211222112112121111111111111111111111111111", "positions_angstrom": [[1.488, 1.186, 6.867], [3.878, 1.379, 10.028], [5.208, 3.607, 6.211], [2.001, 6.512, 8.432], [0.108, 1.765, 7.562], [2.524, 10.424, 6.641], [0.16, 4.214, 10.86], [8.296, 1.295, 11.733], [4.036, 2.175, 12.627], [2.631, 10.562, 11.92], [7.098, 2.36, 12.042], [10.142, 4.735, 7.862], [2.964, 9.984, 8.16], [0.626, 7.223, 12.011], [4.63, 9.311, 9.85], [9.726, 7.036, 18.377], [0.076, 7.246, 5.068], [9.537, 9.016, 10.597], [6.92, 10.474, 6.08], [5.077, 9.572, 12.341], [5.449, 0.636, 6.414], [6.545, 5.991, 6.353], [4.551, 5.655, 11.403], [3.738, 6.014, 6.076], [5.057, 3.62, 7.828], [6.564, 3.79, 9.882], [7.717, 6.801, 5.597], [5.443, 2.107, 5.734], [2.614, 6.814, 5.244], [1.752, 9.341, 5.71], [2.217, 7.142, 9.919], [5.653, 4.68, 8.891], [9.348, 0.839, 7.052], [1.266, 7.563, 7.436], [7.029, 8.685, 10.628], [9.539, 5.99, 7.041], [3.376, 6.123, 7.661], [5.082, 5.856, 18.837], [9.272, 4.948, 10.483], [9.103, 8.836, 6.183], [3.506, 9.541, 12.83], [0.268, 1.899, 9.187], [10.342, 3.314, 7.081], [9.748, 1.971, 11.614], [6.799, 3.835, 11.476], [9.23, 7.217, 5.997], [3.118, 1.53, 11.457], [5.492, 8.667, 11.044], [4.487, 5.238, 9.846], [9.014, 4.394, 8.985], [0.372, 2.611, 10.66], [4.172, 0.146, 9.039], [2.152, 7.032, 11.556], [8.18, 4.662, 11.638], [9.357, 6.534, 10.315], [8.412, 0.229, 12.921], [9.655, 7.63, 11.464], [7.96, 9.428, 8.277], [1.842, 2.444, 11.242], [7.966, 0.608, 10.301], [6.523, 4.466, 5.785], [3.907, 4.44, 5.648], [3.986, 0.092, 5.894], [8.157, 9.559, 9.885], [1.427, 7.761, 5.819], [8.323, 10.082, 6.85], [5.556, 4.626, 12.181], [3.017, 5.69, 11.94], [5.176, 6.732, 5.886], [1.083, 5.178, 8.472], [6.45, 5.825, 8.004], [5.37, 0.556, 8.033], [6.957, 5.241, 20.182], [9.505, 3.556, 16.831], [7.028, 4.889, 23.001], [8.335, 3.634, 20.654], [6.192, 6.899, 17.621], [0.893, 8.676, 19.669], [7.029, 8.67, 24.38], [0.034, 7.423, 22.798], [3.529, 4.895, 23.01], [5.279, 6.006, 23.284], [3.527, 8.673, 24.386], [9.127, 8.869, 20.913], [5.279, 0.761, 23.293], [0.029, 4.894, 23.01], [8.778, 2.124, 24.773], [0.244, 4.772, 19.489], [1.778, 2.129, 24.78], [3.528, 3.425, 24.404], [5.279, 2.126, 24.77], [-0.121, 7.164, 20.474], [7.074, 1.984, 20.608], [3.599, 8.314, 19.619], [1.779, 9.821, 24.817], [1.778, 4.573, 24.823], [0.097, 1.8, 19.366], [7.289, 8.959, 17.431], [8.775, 4.569, 24.822], [0.031, 10.148, 23.0], [3.521, 2.176, 22.817], [8.652, 6.18, 21.148], [1.777, 7.379, 24.764], [8.658, 7.47, 12.715], [7.027, 2.171, 22.815], [7.85, 1.798, 18.674], [8.938, 1.106, 21.22], [5.388, 6.131, 21.279], [7.564, 5.198, 18.308], [-0.172, 3.016, 20.904], [6.283, 1.408, 14.687], [3.517, 7.424, 22.8], [9.088, 5.459, 17.06], [0.03, 8.671, 24.385], [5.281, 9.817, 24.812], [1.779, 0.767, 23.298], [7.029, 10.144, 22.994], [3.478, 1.73, 19.318], [8.12, 0.837, 16.465], [3.527, 10.148, 23.0], [3.644, 6.485, 20.34], [0.028, 3.424, 24.405], [3.699, 2.948, 20.813], [8.78, 7.374, 24.752], [3.687, 10.243, 20.35], [8.779, 6.005, 23.284], [1.778, 6.011, 23.289], [7.032, 8.564, 21.015], [3.077, 4.555, 19.647], [5.282, 4.571, 24.823], [0.931, 1.069, 16.711], [1.446, 8.592, 16.501], [5.277, 7.377, 24.751], [0.03, 2.176, 22.818], [7.028, 3.422, 24.401], [1.697, 6.365, 21.161], [1.74, 3.255, 21.236], [8.777, 9.814, 24.81], [4.652, 7.812, 16.839], [-0.078, 10.288, 20.208], [8.78, 0.761, 23.293], [6.925, 7.462, 19.454], [7.027, 7.418, 22.796], [9.768, 1.743, 17.471], [7.148, 10.637, 17.933], [5.188, 7.133, 11.423], [2.885, 8.117, 12.513], [9.564, 10.119, 18.282], [6.662, 8.698, 14.582], [4.399, 1.387, 14.374], [9.167, 9.283, 15.33], [0.928, 5.398, 16.92], [9.791, 6.85, 15.702], [6.943, 10.335, 19.738], [5.601, 11.054, 17.456], [2.737, 1.406, 17.401], [3.186, 10.176, 18.221], [1.847, 10.776, 21.12], [1.635, 4.843, 18.38], [3.53, 10.108, 14.351], [1.881, 3.231, 17.843], [3.7, 2.261, 15.956], [5.215, 9.198, 21.262], [7.386, 6.229, 16.008], [2.964, 8.292, 17.632], [10.082, 8.554, 17.006], [5.098, 1.199, 21.165], [2.431, 6.499, 18.491], [8.242, 7.516, 14.609], [5.736, 3.564, 20.457], [7.56, 10.44, 14.628]]}, "run_times": ["melt and quench of 2 cells with the learned potential PET-MAD, 64 runs (171 atoms): 4,347 to 7,940 s each on 4 vCPUs (AMD EPYC).", "r²SCAN relaxation, 126 runs (171 atoms): 133 to 1,594 s each on 16 vCPUs (AMD EPYC, Intel Xeon).", "HSE06 single point, 4 runs (171 atoms): 742 to 1,314 s each on 16 vCPUs (AMD EPYC)."]}